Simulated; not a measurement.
{"formula": "Rb2ThPuTe4", "space_group": "P2/m", "property": "altermagnetism and spin splitting", "method": {"name": "r²SCAN+rVV10", "program": "dft", "known_error": "Its classing of a given order agreed with a second analysis for all 137 antiferromagnets in our tests, so it is as sure as the calculated order and structure."}, "notes": ["These values belong to the calculated collinear order, which may well not be the real one, and another order would have others.", "The values leave out spin–orbit coupling.", "The remaining notes are on the crystal's structure and ground state.", "A partly filled 5f shell has several states in r²SCAN, and a calculation can end in one that is up to 0.1 eV per atom above the lowest, with another gap and another ranking of the magnetic orders. In our tests, r²SCAN's volumes for metals with moments on plutonium ran from 6% too small to 10% too large.", "The moments on plutonium are the spins alone, without the orbital moment, which opposes the spin and is usually as large or larger. The real moments on plutonium, and their order, may be quite different, and in many such metals they vanish. With five 5f electrons plutonium's real moment is about 1 μB at most, and with six it is zero, so a larger spin here doesn't mean a larger real moment.", "DFT can miss strong correlation in the 5f bands of plutonium, so the real states at the Fermi level may be quite different.", "r²SCAN+rVV10 can give a metal moments that are too large, or that the real one lacks, and can choose the wrong order."], "caution": "The crystal's structure or ground state is in some doubt; see the notes after the results.", "structure": {"cell": {"a": 7.954, "b": 4.608, "c": 8.859, "beta": 107.42}, "sites": [["Rb", "1a", 0, 0, 0], ["Rb", "1e", 0.5, 0.5, 0], ["Th", "1f", 0, 0.5, 0.5], ["Pu", "1g", 0.5, 0, 0.5], ["Te", "2m", 0.2323, 0, 0.709], ["Te", "2n", 0.258, 0.5, 0.2922]], "relaxed_in": "r²SCAN+rVV10", "starting_structure": "a calculated one from the Alexandria database"}, "values": {"is_altermagnet": false, "largest_spin_moment_within_a_sphere_μB": 5.34}, "ground_state": {"method": "r²SCAN+rVV10", "program": "dft", "energy_above_hull_meV_per_atom": 8, "magnetic_order": "antiferromagnetic", "kind_of_order_is_decided_in_this_method": false}, "notes_on_the_results": {"notes": ["In the calculated order, spins are parallel out to 7.95 Å, and opposed in all of the Pu–Pu pairs at 8.86 Å and in none at 9.19 Å. The real crystal's pattern can be another.", "It isn't an altermagnet, since a translation takes one spin's atoms to the other's, which makes the two spins' bands the same at every k-point. None of the orders that were searched is one.", "The remaining notes are on the crystal's structure and ground state.", "The magnetic order is undecided, since the lowest states are too close to rank with confidence."]}}